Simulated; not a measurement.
{"formula": "AgTaS3", "space_group": "Cmcm", "property": "electronic permittivity and Born charges", "method": {"name": "HSE06 perturbation theory, with the ions held, on the structure from r²SCAN", "program": "dft", "known_error": "In our tests of HSE06 on 19 crystals without moments, the electronic permittivity was typically 2% from the measured one, and at worst 35% too low."}, "notes": ["HSE06, or a U, can also open a gap in a crystal that is really a metal, and an insulator's response then doesn't apply to it.", "The structure's stability wasn't tested in HSE06.", "The remaining notes are on the crystal's structure and ground state.", "A real form can lie above another if it is made at high pressure or temperature. DFT can also misrank two forms, as r²SCAN puts rutile above anatase, and hcp Co above bcc.", "The ground state's two gaps alone don't show whether spin–orbit coupling has inverted the bands.", "r²SCAN puts Cu's and Ag's filled d levels too high, so such a compound's gap is typically 0.6 to 1.1 eV too narrow, and can close."], "caution": "Some of these results are doubtful; see the notes after them.", "structure": {"cell": {"a": 3.387, "b": 14.137, "c": 7.781}, "sites": [["Ag", "4a", 0, 0, 0], ["Ta", "4c", 0, 0.2627, 0.25], ["S", "4c", 0, 0.8962, 0.25], ["S", "8f", 0, 0.3266, 0.5707]], "relaxed_in": "r²SCAN", "starting_structure": "a calculated one from the Materials Project"}, "values": {"electronic_permittivity": null, "refractive_index": null, "principal_refractive_indices": null, "birefringence": null, "reflectance_below_the_gap": null, "electronic_polarisability_Å3_per_formula_unit": null, "electronic_permittivity_tensor": null, "born_charges_e": null}, "ground_state": {"method": "r²SCAN", "program": "dft", "energy_above_hull_meV_per_atom": 11, "magnetic_order": "none"}, "notes_on_the_results": {"notes": ["The numbers that follow are only as calculated, and are too unsure to count as results. The response to a field didn't converge with the k-points of our usual mesh, and no finer one was run.", "Electronic permittivity ε∞, with the ions held: 10.66 along a, 8.00 along b and 12.39 along c, with a mean of 10.35. Well below the gap and above the vibrations, the mean gives a refractive index of 3.217, and the birefringence is 0.692.", "Born charges in e, as means over directions: Ag +1.15 (principal values +0.90, +0.99 and +1.54), Ta +3.44 (principal values +1.37, +3.24 and +5.71), S1 −1.71 (principal values −2.83, −1.62 and −0.69), S2 −1.44 (principal values −2.13, −1.89 and −0.30).", "The crystal has no gap in r²SCAN, and a separate run found one of 0.39 eV in HSE06. Band gap in HSE06, with spin–orbit coupling: 0.41 eV, against 0.39 eV without it. With it the least direct gap is 0.82 eV.", "Where the gap without exact exchange is narrow or closed, as it is here, HSE06's electronic permittivity can be far off.", "The remaining notes are on the crystal's structure and ground state.", "The crystal's relaxation began in space group Cmc2_1 with 10 atoms in the primitive cell, and ended within 0.03 Å of the higher symmetry of space group Cmcm.", "The crystal lies 11 meV per atom above another structure of this formula, one from our own calculations in space group P-1."]}, "run_times": {"this_property": ["HSE06 single point (10 atoms, 40 k-points): 25 s on 16 vCPUs (AMD EPYC).", "HSE06 DFPT permittivity and Born charges with their ground state (10 atoms, 40 k-points): 19 min on 16 vCPUs (AMD EPYC).", "Together these used 5.2 vCPU-hours."]}}